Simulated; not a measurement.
{"material": "amorphous SiO₂/largely crystalline HfO₂ with an oxide layer of 75% Na and 25% In", "family": "dipole layers between amorphous silica and largely crystalline hafnia", "design": {"dopant": "In", "codopant": "Na", "share": 75}, "added_cations_1e14_per_cm2": {"In": 1.81, "Na": 5.44}, "method": "Learned potentials made this structure. NEP89 quenched the two films, and PET-MAD relaxed them, and then, with every mass set to 25 u, melted the middle of the stack at 5000 K, held it at 3200 K for 4.5 ps, cooled it to 1400 K in 9 ps and then to 100 K, and relaxed it. r²SCAN at 500 eV (PAW, Γ point, dipole correction) then relaxed it for up to 12 steps, towards 0.12 eV/Å. Atoms tagged 0 stayed where the potentials put them, and those tagged 2 moved as one body. The undoped stacks' and crystalline oxides' values were calculated beforehand in the DFT code, with the same PAW files. A threshold shift is the vacuum step of a blank, which is the same stack with a layer of HfO₂, less this stack's.", "check_against_measurements": "This method missed its check: for six elements, differences between mean shifts were 0.32 V off, where 0.25 was allowed and predicting no change gives 0.44. That supports a large change's direction, and not its size. The other quantities are unchecked. No measured shift was compared for In. No measured shift was compared for Na.", "limits": "There is no silicon channel, gate metal or fixed charge, and the layer was put at the interface by hand. The potentials have no explicit long-range electrostatics. PET-MAD's energies favour large dipoles more than r²SCAN's do, so it probably exaggerates differences between layers. The slab's free faces can set its gap. The melt's height is fixed by an assumed volume for each oxide, which the added thickness mostly repeats.", "note": "This is one small glass. Its step scatters from glass to glass by 0.6 to 1.2 V, depending on the layer, so only the mean of many is a prediction. A state's shares are as the DFT code divides it among the atoms, and another division would give other shares.", "zero_of_the_shifts": "The blank only adds HfO₂ to HfO₂, which should shift nothing, yet its vacuum step lies 0.26 ± 0.05 V from that of the stack with no layer, for an unknown cause. So the zero of these shifts is unsure by about that much, and those from the blank were mostly more negative than the measured ones.", "threshold_shift_of_all_cells_V": {"mean": -1.382, "standard_error": 0.087, "cells": 126, "mean_from_the_stack_with_no_layer": -1.115}, "r2SCAN": {"vacuum_step_hafnia_less_silica_eV": 0.545, "slab_gap_eV": 3.33, "highest_filled_state_shares": {"O": 0.95, "Si": 0.0, "Hf": 0.05, "Na": 0.0, "In": 0.0}, "lowest_empty_state_shares": {"O": 0.58, "Si": 0.08, "Hf": 0.06, "Na": 0.08, "In": 0.2}, "threshold_shift_V": -2.399, "largest_force_left_eV_per_angstrom": 0.092, "dopants": {"In": {"effective_coordination_number": 4.3, "oxygen_bond_angstrom": 2.093, "share_of_its_oxygens_on_Si": 0.0, "share_of_its_oxygens_on_Hf": 1.0}, "Na": {"effective_coordination_number": 4.3, "oxygen_bond_angstrom": 2.386, "share_of_its_oxygens_on_Si": 0.38, "share_of_its_oxygens_on_Hf": 0.9}}, "Si_O_Si_bridges": 44, "oxygens_on_one_Si": 8, "O_O_bonds": 0}, "structure_from_the_learned_potentials": {"cell_angstrom": [10.5, 10.5, 28.0], "elements": "O O O O O O O O O O Si O O Si O Si O Si Si Si O O Si O Si Si O O O O O O O O O Si Si Si Si O O O O Si Si Si Si O O O O O O Si O Si Si Si O Si Si O O O Si O O O O O O O Hf O O Hf O O O Hf Hf O Hf O Hf Hf Hf Hf O Hf O O Hf O O O Hf Hf Hf O O O O O O O O O O O O Hf Hf O Hf Hf O O O Hf O O Hf O O O O O Hf O O O O O O Hf O O Hf O O O O Hf Na Na Na In Na O Na In Na O O O O O", "tags": "00000010100110011001011100111000000101111111001101010010101110101011111111121122221111221121212211222221111222121122121111112121212212212211222211111111111111", "positions_angstrom": [[5.554, 1.892, 6.012], [6.562, 4.452, 5.504], [10.26, 9.547, 7.449], [0.335, 1.472, 8.568], [4.855, 10.169, 7.376], [3.696, 0.195, 5.036], [0.202, 4.15, 9.738], [0.95, 10.071, 5.123], [0.053, 5.825, 12.986], [6.982, 8.707, 7.477], [5.445, 3.518, 6.306], [4.896, 9.488, 12.033], [5.071, 1.222, 10.673], [2.313, 3.588, 5.94], [0.058, 5.784, 7.715], [3.616, 7.009, 9.487], [4.657, 3.083, 15.768], [0.138, 5.9, 6.1], [1.889, 1.726, 8.172], [3.439, 8.781, 11.804], [4.656, 7.613, 8.282], [2.3, 6.115, 9.046], [5.562, 3.867, 16.86], [8.07, 3.622, 9.091], [2.177, 0.62, 5.496], [10.296, 10.442, 8.778], [6.191, 5.224, 12.317], [1.855, 3.544, 14.824], [8.608, 4.512, 11.44], [8.821, 9.131, 5.419], [3.919, 3.954, 5.848], [5.776, 3.847, 7.896], [0.394, 7.495, 5.751], [2.238, 0.575, 7.104], [6.264, 9.827, 5.236], [5.831, 10.377, 11.025], [7.304, 8.705, 5.864], [3.801, 2.216, 10.658], [0.697, 5.651, 9.185], [2.849, 2.16, 11.942], [8.854, 0.046, 9.525], [6.751, 5.726, 9.944], [2.171, 9.864, 12.144], [4.665, 4.913, 11.668], [7.601, 5.665, 5.946], [6.919, 4.729, 8.7], [8.775, 0.652, 11.037], [9.966, 0.114, 12.014], [7.612, 5.646, 7.569], [4.29, 6.197, 10.732], [9.173, 5.46, 5.5], [9.219, 2.196, 10.961], [2.057, 3.175, 7.487], [10.387, 9.056, 5.907], [0.753, 9.718, 9.901], [5.102, 0.3, 5.892], [7.47, 5.668, 11.407], [5.566, 8.991, 8.242], [3.847, 4.53, 12.99], [0.649, 9.62, 11.515], [9.226, 3.614, 10.216], [7.103, 7.134, 5.409], [3.149, 8.361, 10.279], [1.957, 2.213, 5.074], [10.038, 6.785, 11.85], [1.336, 4.87, 5.59], [5.972, 9.442, 9.725], [8.341, 6.96, 11.856], [4.557, 3.674, 10.61], [10.475, 6.599, 10.276], [2.911, 1.749, 9.399], [7.305, 0.274, 11.621], [4.431, 0.91, 15.926], [10.067, 4.426, 15.942], [8.422, 7.166, 19.254], [1.286, 7.3, 21.432], [8.173, 8.807, 15.399], [8.839, 4.463, 18.446], [8.286, 5.934, 22.908], [10.036, 4.635, 22.536], [4.788, 2.051, 21.435], [4.788, 5.931, 22.904], [10.041, 5.928, 18.809], [8.36, 2.202, 15.053], [1.216, 3.321, 16.71], [8.078, 8.292, 17.512], [6.534, 9.884, 22.534], [6.539, 4.638, 22.535], [9.936, 7.24, 17.236], [6.482, 0.94, 18.689], [6.534, 8.411, 21.142], [1.235, 2.011, 19.355], [1.285, 2.049, 21.436], [1.478, 4.784, 18.057], [1.285, 8.74, 22.957], [8.284, 0.682, 22.911], [2.656, 9.336, 14.426], [10.104, 0.846, 18.774], [10.034, 9.885, 22.535], [3.037, 3.16, 21.15], [10.036, 3.161, 21.148], [8.283, 8.74, 22.954], [4.789, 3.491, 22.961], [3.249, 7.819, 13.07], [1.347, 7.05, 19.3], [4.021, 10.167, 17.748], [4.347, 9.263, 15.429], [4.782, 0.682, 22.907], [10.036, 8.411, 21.145], [3.036, 8.412, 21.145], [10.137, 2.132, 17.201], [8.285, 7.299, 21.429], [3.133, 5.886, 18.736], [8.276, 1.611, 19.315], [4.785, 7.299, 21.43], [3.037, 4.635, 22.537], [4.67, 7.212, 19.291], [1.287, 5.93, 22.905], [4.944, 1.449, 13.993], [4.903, 8.337, 17.627], [9.05, 10.109, 17.56], [1.24, 8.54, 15.404], [3.33, 2.629, 13.798], [6.413, 7.372, 16.824], [8.287, 3.492, 22.961], [6.557, 9.377, 18.493], [10.033, 5.882, 20.949], [4.733, 1.704, 19.34], [8.286, 2.048, 21.436], [3.112, 7.27, 17.259], [1.285, 3.489, 22.964], [3.028, 0.633, 20.95], [2.594, 0.795, 14.698], [3.036, 5.884, 20.95], [10.032, 0.633, 20.951], [2.877, 0.899, 18.828], [4.786, 8.739, 22.958], [6.533, 0.633, 20.95], [8.495, 3.525, 16.697], [6.307, 0.639, 16.58], [1.283, 0.68, 22.909], [6.538, 5.883, 20.947], [6.539, 3.162, 21.147], [3.034, 9.886, 22.535], [6.504, 3.171, 14.094], [2.166, 5.821, 13.852], [10.143, 3.733, 13.74], [1.257, 8.314, 17.469], [6.708, 5.47, 18.837], [0.188, 8.239, 12.178], [6.185, 8.017, 14.552], [8.21, 0.295, 15.593], [9.879, 7.148, 14.926], [6.811, 4.59, 16.049], [4.614, 4.773, 17.845], [6.54, 2.892, 17.766], [2.774, 1.938, 17.111], [1.259, 10.071, 18.506]]}, "structure_after_r2SCAN": {"cell_angstrom": [10.5, 10.5, 28.0], "elements": "O O O O O O O O O O Si O O Si O Si O Si Si Si O O Si O Si Si O O O O O O O O O Si Si Si Si O O O O Si Si Si Si O O O O O O Si O Si Si Si O Si Si O O O Si O O O O O O O Hf O O Hf O O O Hf Hf O Hf O Hf Hf Hf Hf O Hf O O Hf O O O Hf Hf Hf O O O O O O O O O O O O Hf Hf O Hf Hf O O O Hf O O Hf O O O O O Hf O O O O O O Hf O O Hf O O O O Hf Na Na Na In Na O Na In Na O O O O O", "tags": "00000010100110011001011100111000000101111111001101010010101110101011111111121122221111221121212211222221111222121122121111112121212212212211222211111111111111", "positions_angstrom": [[5.554, 1.892, 6.012], [6.562, 4.452, 5.504], [10.26, 9.547, 7.449], [0.335, 1.472, 8.568], [4.855, 10.169, 7.376], [3.696, 0.195, 5.036], [0.196, 4.21, 9.771], [0.95, 10.071, 5.123], [-0.027, 5.92, 12.965], [6.982, 8.707, 7.477], [5.445, 3.518, 6.306], [4.87, 9.588, 12.04], [5.034, 1.313, 10.702], [2.313, 3.588, 5.94], [0.058, 5.784, 7.715], [3.591, 7.085, 9.512], [4.423, 3.456, 15.827], [0.138, 5.9, 6.1], [1.889, 1.726, 8.172], [3.404, 8.887, 11.855], [4.656, 7.613, 8.282], [2.263, 6.196, 9.082], [5.316, 4.307, 16.891], [8.082, 3.648, 9.083], [2.177, 0.62, 5.496], [10.296, 10.442, 8.778], [6.141, 5.274, 12.298], [1.647, 3.832, 14.84], [8.566, 4.569, 11.433], [8.821, 9.131, 5.419], [3.919, 3.954, 5.848], [5.776, 3.847, 7.896], [0.394, 7.495, 5.751], [2.238, 0.575, 7.104], [6.264, 9.827, 5.236], [5.793, 10.456, 11.012], [7.304, 8.705, 5.864], [3.746, 2.293, 10.681], [0.668, 5.71, 9.205], [2.748, 2.294, 11.924], [8.849, 0.071, 9.507], [6.726, 5.742, 9.922], [2.135, 9.987, 12.131], [4.608, 4.993, 11.663], [7.601, 5.665, 5.946], [6.919, 4.729, 8.7], [8.75, 0.704, 11.009], [9.939, 0.171, 11.982], [7.612, 5.646, 7.569], [4.286, 6.288, 10.737], [9.173, 5.46, 5.5], [9.2, 2.242, 10.941], [2.057, 3.175, 7.487], [10.387, 9.056, 5.907], [0.758, 9.733, 9.888], [5.102, 0.3, 5.892], [7.425, 5.719, 11.398], [5.566, 8.991, 8.242], [3.736, 4.7, 12.96], [0.632, 9.689, 11.504], [9.216, 3.671, 10.234], [7.103, 7.134, 5.409], [3.144, 8.434, 10.321], [1.957, 2.213, 5.074], [9.973, 6.87, 11.826], [1.336, 4.87, 5.59], [5.93, 9.509, 9.712], [8.279, 7.034, 11.807], [4.493, 3.756, 10.603], [10.394, 6.67, 10.242], [2.907, 1.764, 9.398], [7.278, 0.335, 11.577], [4.192, 1.31, 16.04], [9.854, 4.883, 15.929], [8.205, 7.66, 19.326], [1.052, 7.811, 21.5], [7.957, 9.25, 15.486], [8.618, 4.982, 18.443], [8.051, 6.445, 22.976], [9.802, 5.146, 22.605], [4.554, 2.562, 21.503], [4.554, 6.442, 22.972], [9.818, 6.43, 18.89], [8.152, 2.643, 15.095], [0.994, 3.774, 16.751], [7.853, 8.771, 17.6], [6.3, 10.395, 22.602], [6.304, 5.149, 22.603], [9.721, 7.726, 17.305], [6.26, 1.444, 18.782], [6.3, 8.922, 21.21], [1.004, 2.505, 19.411], [1.051, 2.56, 21.504], [1.257, 5.262, 18.077], [1.05, 9.251, 23.025], [8.049, 1.193, 22.979], [2.559, 9.603, 14.472], [9.867, 1.351, 18.852], [9.799, 10.396, 22.603], [2.802, 3.672, 21.218], [9.802, 3.672, 21.217], [8.048, 9.252, 23.022], [4.555, 4.002, 23.029], [3.205, 8.001, 13.167], [1.123, 7.536, 19.357], [3.758, 10.611, 17.819], [4.202, 9.616, 15.537], [4.548, 1.193, 22.975], [9.802, 8.922, 21.213], [2.801, 8.923, 21.213], [9.903, 2.626, 17.258], [8.051, 7.81, 21.498], [2.9, 6.354, 18.805], [8.05, 2.133, 19.382], [4.55, 7.81, 21.498], [2.803, 5.146, 22.605], [4.433, 7.675, 19.362], [1.052, 6.441, 22.973], [4.74, 1.774, 14.066], [4.693, 8.793, 17.706], [8.807, 10.606, 17.65], [1.09, 8.892, 15.423], [3.104, 2.861, 13.804], [6.215, 7.788, 16.96], [8.052, 4.003, 23.029], [6.318, 9.87, 18.549], [9.799, 6.393, 21.017], [4.493, 2.188, 19.389], [8.052, 2.56, 21.504], [2.891, 7.732, 17.331], [1.051, 4.0, 23.032], [2.794, 1.144, 21.018], [2.398, 1.056, 14.727], [2.802, 6.395, 21.018], [9.797, 1.144, 21.019], [2.634, 1.372, 18.902], [4.551, 9.25, 23.026], [6.299, 1.144, 21.018], [8.276, 4.018, 16.715], [6.074, 1.113, 16.66], [1.048, 1.192, 22.977], [6.303, 6.394, 21.015], [6.304, 3.673, 21.215], [2.8, 10.398, 22.603], [6.246, 3.532, 14.181], [2.056, 6.023, 13.875], [9.944, 3.92, 13.834], [1.046, 8.794, 17.518], [6.47, 5.928, 18.906], [0.166, 8.306, 12.142], [6.017, 8.313, 14.721], [7.973, 0.747, 15.698], [9.736, 7.418, 15.026], [6.552, 5.017, 16.036], [4.362, 5.235, 17.852], [6.314, 3.38, 17.827], [2.518, 2.357, 17.149], [1.007, 10.553, 18.568]]}, "run_times": ["melt and quench of 2 cells with the learned potential PET-MAD, 64 runs (158 atoms): 2,750 to 7,012 s each on 4 vCPUs (AMD EPYC, Intel Xeon).", "r²SCAN relaxation, 126 runs (158 atoms): 117 to 786 s each on 16 vCPUs (AMD EPYC, Intel Xeon).", "HSE06 single point, 4 runs (158 atoms): 365 to 646 s each on 16 vCPUs (AMD EPYC)."]}